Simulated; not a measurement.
{"formula": "SrSc2F8", "space_group": "C2/m", "property": "band gap under pressure", "method": {"name": "r²SCAN, from cells of slightly less and more volume with the shape and atoms relaxed, at 0 K", "program": "dft", "known_error": "In our tests of r²SCAN on nine mostly stiff crystals without moments, the gap's dE/d ln V was on average 1.0 eV from the measured one and its dE/dP 7 meV per GPa, though a soft crystal's error per GPa can be many times that."}, "notes": ["The remaining notes are on the crystal's structure and ground state.", "The gap of a halide in r²SCAN is typically 25 to 35% too narrow, by our tests."], "structure": {"cell": {"a": 6.547, "b": 9.784, "c": 4.026, "beta": 100.07}, "sites": [["Sr", "2a", 0, 0, 0], ["Sc", "4h", 0, 0.3237, 0.5], ["F", "4g", 0, 0.2593, 0], ["F", "4i", 0.3928, 0, 0.2216], ["F", "8j", 0.1894, 0.1388, 0.5674]], "relaxed_in": "r²SCAN", "starting_structure": "a calculated one from the Alexandria database"}, "values": {"gap_slope_with_pressure_meV_per_GPa": 22.9, "gap_slope_with_log_volume_eV": -2.51, "least_direct_gap_slope_with_log_volume_eV": -2.53, "hydrostatic_bulk_modulus_GPa": 110}, "ground_state": {"method": "r²SCAN", "program": "dft", "energy_above_hull_meV_per_atom": 13, "band_gap_eV": 6.25, "magnetic_order": "none"}, "notes_on_the_results": {"notes": ["With 2% less and more volume (steps of 0.02 in ln V), and the shape and atoms relaxed, the pressure changes by +2.29 and −2.09 GPa, which is a bulk modulus of 110 GPa. Each 1% of volume changes a by 0.30%, b by 0.32% and c by 0.35%, and the angles too.", "The r²SCAN gap changes by +50 meV when squeezed and by −51 meV when stretched, so dE/d ln V is −2.51 eV and dE/dP is 22.9 meV per GPa.", "The least direct gap changes by +50 meV when squeezed and by −51 meV when stretched, so its dE/d ln V is −2.53 eV and its dE/dP is 23.1 meV per GPa."]}, "run_times": {"this_property": ["r²SCAN relaxation in a fixed cell, 7 runs (11 atoms, 324 k-points): from 12 s (2 steps) to 15 s (4 steps) on 16 vCPUs (AMD EPYC), summing to 95 s.", "r²SCAN single point with band energies, 3 runs (11 atoms, 80 k-points): from 9 s (bands at 73 k-points) to 11 s (bands at 92 k-points) on 4 vCPUs (AMD EPYC), summing to 30 s.", "Together these used 27 vCPU-minutes."]}}